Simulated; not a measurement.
{"formula": "C14H14IN3O2", "space_group": "P-1", "property": "spin–orbit splittings at the band edges", "method": {"name": "r²SCAN with spin–orbit coupling", "program": "dft", "known_error": "In our tests on 11 semiconductors with no atom heavier than tellurium, r²SCAN's split-off energies were typically 5% under the measured ones (in Carrier and Wei, arXiv:cond-mat/0403409), while its gaps are usually too narrow, and its spin splittings have had only one test against measurement (Sakano et al., arXiv:1205.3005)."}, "notes": ["The bands, and so the gap, were made self-consistent with spin–orbit coupling, with no atom moved.", "The crystal has an inversion, which with time reversal keeps every level twofold, so no band's spins are split.", "Coordinates of k are in the reciprocal axes of the conventional cell.", "The remaining notes are on the crystal's structure and ground state.", "In a crystal of molecules, the gap in r²SCAN+rVV10 was typically 35 to 45% narrower than by G₀W₀ in our tests."], "structure": {"cell": {"a": 7.185, "b": 9, "c": 11.978, "alpha": 97.79, "beta": 107.77, "gamma": 102.53}, "sites": [["C", "2i", 0.0166, 0.3489, 0.0773], ["C", "2i", 0.0175, 0.3392, 0.3794], ["C", "2i", 0.0331, 0.7054, 0.8287], ["C", "2i", 0.0609, 0.7451, 0.0368], ["C", "2i", 0.1598, 0.8552, 0.8499], ["C", "2i", 0.1905, 0.8946, 0.0601], ["C", "2i", 0.2373, 0.9477, 0.9656], ["C", "2i", 0.2746, -0.0019, 0.1836], ["C", "2i", 0.3064, 0.8546, 0.3545], ["C", "2i", 0.4328, 0.565, 0.8717], ["C", "2i", 0.4646, 0.5604, 0.6824], ["C", "2i", 0.4655, 0.8009, 0.4191], ["C", "2i", 0.4725, 0.6516, 0.5922], ["C", "2i", 0.4738, 0.7219, 0.5131], ["H", "2i", 0.0197, 0.7016, 0.1087], ["H", "2i", 0.0836, 0.2416, 0.393], ["H", "2i", 0.0971, 0.4362, 0.4564], ["H", "2i", 0.1148, 0.4657, 0.0956], ["H", "2i", 0.1437, 0.6975, 0.6324], ["H", "2i", 0.1549, 0.032, 0.2104], ["H", "2i", 0.2029, 0.9003, 0.7795], ["H", "2i", 0.2904, 0.471, 0.8363], ["H", "2i", 0.3375, 0.0637, 0.982], ["H", "2i", 0.3309, 0.4581, 0.645], ["H", "2i", 0.386, 0.1041, 0.1875], ["H", "2i", 0.4002, 0.4834, 0.2931], ["H", "2i", 0.4307, 0.645, 0.948], ["H", "2i", 0.4395, 0.4858, 0.0993], ["O", "2i", 0.0472, 0.3966, 0.2791], ["O", "2i", 0.4537, 0.6533, 0.7849], ["N", "2i", 0.3754, 0.9222, 0.2755], ["N", "2i", 0.3809, 0.1615, 0.6259], ["N", "2i", 0.4364, 0.0891, 0.7122], ["I", "2i", 0.0252, 0.8414, 0.3699]], "relaxed_in": "r²SCAN+rVV10", "starting_structure": "a measured one from the Crystallography Open Database"}, "values": {"r²SCAN_gap_without_the_coupling_eV": 3.44, "r²SCAN_gap_with_the_coupling_eV": 3.45, "valence_top_at": "near k = (−0.02, 0.21, 0.44)", "conduction_bottom_at": "zone-boundary point k = (0.5, 0, −0.5)", "valence_spin_splitting_meV": 0, "valence_spin_splitting_coefficient_α_eV_Å": 0, "conduction_spin_splitting_meV": 0, "conduction_spin_splitting_coefficient_α_eV_Å": 0}, "ground_state": {"method": "r²SCAN+rVV10", "program": "dft", "energy_above_hull_meV_per_atom": 366, "magnetic_order": "none"}, "notes_on_the_results": {"notes": ["Without the coupling, neither edge is a threefold level that lies clear of the other bands, so no split-off energy is given."]}, "run_times": {"this_property": ["r²SCAN single point, 2 runs (68 atoms): 7 s (18 k-points) and 17 s (72 k-points) on 16 vCPUs (AMD EPYC).", "r²SCAN single point with band energies, 2 runs (68 atoms, 18 k-points): 23 s (bands at 68 k-points) and 59 s (bands at 52 k-points) on 16 vCPUs.", "r²SCAN+SOC single point with band energies (68 atoms, 18 k-points, with a search for the band edges over many further k-points): 26 s on 16 vCPUs (AMD EPYC).", "Together these used 35 vCPU-minutes."]}}